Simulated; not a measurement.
{"material": "P-3m1 TiSe₂(0001) on I4/mcm CuAl₂(110)", "family": "joints between two conductors", "design": {"substrate": "CuAl2", "film": "TiSe2", "fit": 1}, "method": "One abrupt interface between two stoichiometric slabs in vacuum, at 0 K, with the film strained to the substrate. Indices are on the axes of each space group's standard setting. Each crystal was relaxed beforehand in r²SCAN+rVV10 in VASP. The learned potential PET-MAD ranked its faces and endings, and with D3 chose the arrangement, and but for magnetic metals and some other magnets set the film's thinning and inner displacements and each slab's far face, which DFT holds as they are. r²SCAN+rVV10 in our DFT code (PAW, 480 eV, dipole correction) relaxed up to 6 Å on each side of the interface, and the same atoms of each slab alone, for up to three pairs of endings. The values are those of the pair with the highest work of separation less the cost of its two cuts, which is the potential's less what the bare slabs gain in DFT.", "check_against_measurements": {"summary": "The works were compared with published values for 30 pairs. The 6 pairs of solid elements, whose values rest on estimated surface energies, were 0.27 J/m² off (root mean square), but the 24 of a metal on a carbide, nitride or boride, mostly measured as liquid drops and then raised by 28% (the median by which the solid metals' calculated surface energies exceed their liquids' measured surface tensions), were 1.3 J/m² too high on average, and their differences hardly beat predicting none (1.15 against 1.26 J/m²). The work functions of 41 faces, nearly all of elements, were 0.31 eV off, and 0.11 eV too low on average. Works between other compounds, and the distance, are unchecked. About a fifth of the library was added after this comparison: most of its magnets, ordered alloys and semimetals, every crystal of over 24 atoms, and those with Pr, Nd or a noble gas.", "properties": {"work of separation": {"bar": "missed, with an error in a change of 1.18 J/m², against a bar of 0.45 and 1.44 for predicting no change", "least_change_taken_as_resolved": "1.45 J/m²"}, "contact potential": {"bar": "missed, with an error in a change of 0.41 eV, against a bar of 0.30 and 0.82 for predicting no change", "least_change_taken_as_resolved": "0.45 eV"}}}, "warnings": ["Nothing tests how far the two crystals would react in time, or whether this interface could be grown. Other faces, endings or oxygen contents can give very different values."], "caution": "Some of these results are doubtful; see the notes after them.", "substrate": {"formula": "CuAl2", "space_group": "I4/mcm", "lattice_lengths_A": [5.99, 5.99, 4.791], "face": "(110)", "cells_in_the_ending": 1, "outer_planes_before_relaxing": "Al, Cu₂ at 0.8 Å, Al at 1.5 Å, Al₂ at 2.9 Å", "on_the_relaxed_bare_face": "each element's outermost atom lies at a depth of 0.0 Å for Al and 0.5 Å for Cu", "bare_work_function_eV": 4.47}, "film": {"formula": "TiSe2", "space_group": "P-3m1", "lattice_lengths_A": [3.546, 3.546, 6.074], "face": "(0001)", "cells_in_the_ending": 1, "outer_planes_before_relaxing": "Se, Ti at 1.5 Å", "on_the_relaxed_bare_face": "each element's outermost atom lies at a depth of 0.0 Å for Se and 1.5 Å for Ti", "note": "The lattice lengths are the unstrained crystal's, and the bare levels the strained film's.", "bare_work_function_eV": 5.51}, "fit": "13 cells of TiSe₂(0001) on 7 of CuAl₂(110), with [2-750] along [1-1-5], in 142.1 Å² and 204 atoms; the film is strained by +1.2% and −0.9% in the plane and +0.6% along its normal", "values": {"work_of_separation_J_per_m2": 0.79, "shortest_distance_across_A": 2.44, "contact_potential_eV": 1.03}, "standard_errors": {}, "definitions": {"work_of_separation_J_per_m2": "The energy to part the interface into two relaxed slabs, with the film still strained.", "shortest_distance_across_A": "The shortest distance between an atom of the substrate and one of the film.", "contact_potential_eV": "The film's work function less the substrate's, on the bare faces that join."}, "search": ["the learned potential PET-MAD, with D3's dispersion, relaxed 32 placings of 2 pairs of endings, and has a work of separation of 1.01 J/m² for this one", "CuAl₂ ends, before relaxing and in one cell of its face, in Al, Cu₂ at 0.8 Å, Al at 1.5 Å, Al₂ at 2.9 Å", "TiSe₂ ends, before relaxing and in one cell of its face, in Se, Ti at 1.5 Å"], "other_endings": ["in the same DFT with CuAl₂ ending in Al₂, Al at 1.3 Å, Cu₂ at 2.1 Å, Al at 2.9 Å, which ranks 0.07 J/m² behind: contact potential +0.99 eV and work of separation 0.73 J/m², with a bare work function of 4.52 eV for CuAl₂ and Se–Al nearest across (its joined cell's furthest atom, of Se, moved 0.28 Å)"], "bonding": "shortest distance across 2.44 Å (Se–Al, the film's atom first); contacts within 1.17 times their covalent radii and 0.7 Å of both atoms' shortest: Se–Al 4.9 per nm² at 2.44–2.67 Å, Se–Cu 4.2 per nm² at 2.64–2.95 Å", "structure": {"cell_A": [[-11.978, 4.236, 0.0], [-9.582, -8.471, 0.0], [0.0, 0.0, 35.84]], "symbols": "Al Al Al Cu Cu Al Al Al Al Cu Cu Al Al Al Al Cu Cu Al Al Al Al Cu Cu Al Al Al Al Cu Cu Al Al Al Al Cu Cu Al Al Al Al Cu Cu Al Al Al Al Cu Cu Al Al Al Al Cu Cu Al Al Al Al Cu Cu Al Al Al Al Cu Cu Al Al Al Al Cu Cu Al Al Al Al Cu Cu Al Al Al Al Cu Cu Al Al Al Al Cu Cu Al Al Al Al Cu Cu Al Al Al Al Cu Cu Al Al Al Al Cu Cu Al Al Al Al Cu Cu Al Al Al Al Cu Cu Al Al Al Al Cu Cu Al Se Ti Se Se Ti Se Se Ti Se Se Ti Se Se Ti Se Se Ti Se Se Ti Se Se Ti Se Se Ti Se Se Ti Se Se Ti Se Se Ti Se Se Ti Se Se Ti Se Se Ti Se Se Ti Se Se Ti Se Se Ti Se Se Ti Se Se Ti Se Se Ti Se Se Ti Se Se Ti Se Se Ti Se Se Ti Se Se Ti Se", "substrate_atoms": 126, "positions_from_the_learned_potential_A": [[-11.98, -0.74, 6.76], [-11.99, -3.49, 6.76], [-14.38, -2.11, 8.01], [-10.78, 0.0, 8.9], [-13.18, 0.01, 8.9], [-11.98, -2.11, 9.6], [-14.38, -0.77, 10.99], [-14.38, -3.45, 11.0], [-11.98, -2.12, 12.32], [-13.18, -0.01, 13.07], [-10.78, -0.01, 13.08], [-14.38, -2.12, 13.87], [-12.01, -0.79, 15.17], [-11.95, -3.5, 15.2], [-14.39, -2.12, 16.56], [-13.18, -4.22, 17.24], [-15.56, -4.21, 17.45], [-11.98, -2.1, 17.84], [-19.17, -4.97, 6.76], [-9.59, 0.75, 6.76], [-11.98, 2.12, 8.01], [-17.97, -4.23, 8.9], [-20.37, -4.23, 8.9], [-9.59, 2.12, 9.6], [-11.98, 3.47, 10.99], [-11.98, 0.78, 11.0], [-9.58, 2.12, 12.32], [-20.35, -4.24, 13.08], [-17.96, -4.23, 13.1], [-11.99, 2.11, 13.84], [-19.13, -4.99, 15.18], [-9.57, 0.78, 15.16], [-12.0, 2.09, 16.54], [-10.77, -0.03, 17.17], [-13.18, 0.0, 17.31], [-9.64, 2.09, 17.88], [-7.19, -0.74, 6.76], [-7.2, -3.49, 6.76], [-9.59, -2.11, 8.01], [-5.99, 0.0, 8.9], [-8.39, 0.01, 8.9], [-7.19, -2.11, 9.6], [-9.58, -0.77, 10.99], [-9.59, -3.45, 11.0], [-7.19, -2.12, 12.32], [-8.38, -0.0, 13.1], [-6.0, 0.01, 13.09], [-9.58, -2.13, 13.92], [-7.19, -0.79, 15.18], [-7.21, -3.49, 15.19], [-9.56, -2.18, 16.65], [-8.36, -4.26, 17.48], [-10.79, -4.26, 17.45], [-7.14, -2.1, 17.94], [-14.38, -4.97, 6.76], [-4.8, 0.75, 6.76], [-7.19, 2.12, 8.01], [-13.18, -4.23, 8.9], [-15.57, -4.23, 8.9], [-14.38, -6.35, 9.6], [-16.77, -5.0, 10.99], [-7.19, 0.78, 11.0], [-14.37, -6.35, 12.32], [-15.58, -4.23, 13.1], [-13.18, -4.23, 13.08], [-7.19, 2.13, 13.95], [-14.4, -4.94, 15.21], [-4.79, 0.82, 15.14], [-7.21, 2.16, 16.71], [-5.99, 0.01, 17.21], [-8.39, -0.02, 17.29], [-14.34, -6.37, 17.84], [-2.4, -0.74, 6.76], [-14.38, 0.75, 6.76], [-4.8, -2.11, 8.01], [-1.2, 0.0, 8.9], [-3.6, 0.01, 8.9], [-2.4, -2.11, 9.6], [-4.79, -0.77, 10.99], [-4.79, -3.45, 11.0], [-2.4, -2.12, 12.32], [-3.6, 0.01, 13.06], [-1.19, 0.01, 13.07], [-4.79, -2.11, 13.85], [-2.4, -0.81, 15.11], [-14.38, 0.73, 15.17], [-4.79, -2.12, 16.54], [-15.57, 0.02, 17.3], [-5.99, -4.21, 17.19], [-2.4, -2.1, 17.79], [-9.59, -4.97, 6.76], [-9.59, -7.72, 6.76], [-11.98, -6.35, 8.01], [-8.39, -4.23, 8.9], [-10.78, -4.23, 8.9], [-9.59, -6.35, 9.6], [-11.98, -5.0, 10.99], [-2.4, 0.78, 11.0], [-9.58, -6.35, 12.32], [-10.78, -4.23, 13.09], [-8.39, -4.24, 13.09], [-11.97, -6.35, 13.85], [-9.58, -4.92, 15.25], [-9.58, -7.63, 15.13], [-11.97, -6.33, 16.54], [-1.21, -0.02, 17.15], [-3.59, -0.0, 17.17], [-9.59, -6.4, 17.83], [-16.77, -0.74, 6.76], [-16.78, -3.49, 6.76], [-7.19, -6.35, 8.01], [-15.58, 0.0, 8.9], [-5.99, -4.23, 8.9], [-16.77, -2.11, 9.6], [-7.19, -5.0, 10.99], [-19.17, -3.45, 11.0], [-16.77, -2.12, 12.32], [-5.99, -4.24, 13.08], [-15.58, -0.01, 13.08], [-7.19, -6.35, 13.88], [-16.76, -0.79, 15.18], [-16.78, -3.51, 15.26], [-7.2, -6.34, 16.57], [-18.01, -4.22, 17.44], [-20.38, -4.26, 17.15], [-16.8, -2.08, 17.84], [-14.48, 0.28, 29.08], [-4.16, -2.76, 27.56], [-2.31, -1.87, 26.04], [-14.48, 0.27, 23.07], [-4.21, -2.78, 21.63], [-2.3, -1.83, 20.2], [-12.45, 3.22, 29.08], [-2.14, 0.18, 27.56], [-9.87, -7.41, 26.04], [-12.45, 3.24, 23.1], [-2.16, 0.27, 21.69], [-9.87, -7.38, 20.12], [-8.03, -6.56, 29.08], [-9.69, -5.36, 27.56], [-7.84, -4.48, 26.04], [-8.01, -6.49, 23.11], [-9.68, -5.27, 21.64], [-7.86, -4.44, 20.03], [-10.98, -0.04, 29.08], [-12.64, 1.15, 27.56], [-10.79, 2.04, 26.04], [-10.97, -0.05, 23.14], [-12.58, 1.14, 21.66], [-10.75, 2.08, 20.14], [-8.95, 2.89, 29.08], [-20.19, -4.38, 27.56], [-18.35, -3.5, 26.04], [-8.94, 2.94, 23.17], [-20.14, -4.32, 21.68], [-18.32, -3.52, 20.03], [-16.51, -2.65, 29.08], [-18.17, -1.45, 27.56], [-16.32, -0.57, 26.04], [-16.51, -2.6, 23.09], [-18.18, -1.44, 21.55], [-16.29, -0.56, 19.98], [-7.48, -0.37, 29.08], [-9.14, 0.83, 27.56], [-7.29, 1.71, 26.04], [-7.47, -0.37, 23.19], [-9.08, 0.84, 21.7], [-7.29, 1.74, 20.12], [-15.03, -5.91, 29.08], [-16.69, -4.71, 27.56], [-14.85, -3.82, 26.04], [-15.01, -5.86, 23.15], [-16.69, -4.69, 21.66], [-14.88, -3.84, 20.02], [-13.01, -2.97, 29.08], [-14.67, -1.78, 27.56], [-12.82, -0.89, 26.04], [-12.99, -2.93, 23.08], [-14.67, -1.8, 21.58], [-12.82, -0.85, 20.0], [-3.98, -0.69, 29.08], [-5.64, 0.5, 27.56], [-13.37, -7.08, 26.04], [-3.99, -0.7, 23.11], [-5.68, 0.57, 21.69], [-13.41, -7.06, 20.11], [-11.53, -6.23, 29.08], [-13.19, -5.04, 27.56], [-11.34, -4.15, 26.04], [-11.54, -6.17, 23.13], [-13.19, -4.96, 21.62], [-11.33, -4.13, 20.02], [-9.51, -3.3, 29.08], [-11.17, -2.1, 27.56], [-9.32, -1.22, 26.04], [-9.51, -3.25, 23.13], [-11.12, -2.06, 21.57], [-9.27, -1.14, 20.06], [-6.0, -3.63, 29.08], [-7.66, -2.43, 27.56], [-5.82, -1.54, 26.04], [-6.02, -3.64, 23.1], [-7.68, -2.39, 21.63], [-5.81, -1.5, 20.07]], "relaxed_positions_A": [[-11.98, -0.74, 6.76], [-11.99, -3.49, 6.76], [-14.38, -2.11, 8.01], [-10.78, 0.0, 8.9], [-13.18, 0.01, 8.9], [-11.98, -2.11, 9.6], [-14.38, -0.77, 10.99], [-14.38, -3.45, 11.0], [-11.98, -2.12, 12.32], [-13.17, -0.01, 13.08], [-10.78, -0.01, 13.09], [-14.38, -2.11, 13.88], [-12.0, -0.78, 15.19], [-11.95, -3.49, 15.22], [-14.38, -2.1, 16.57], [-13.17, -4.21, 17.25], [-15.54, -4.19, 17.53], [-11.99, -2.08, 17.89], [-19.17, -4.97, 6.76], [-9.59, 0.75, 6.76], [-11.98, 2.12, 8.01], [-17.97, -4.23, 8.9], [-20.37, -4.23, 8.9], [-9.59, 2.12, 9.6], [-11.98, 3.47, 10.99], [-11.98, 0.78, 11.0], [-9.58, 2.12, 12.32], [-20.35, -4.24, 13.09], [-17.96, -4.22, 13.11], [-11.98, 2.11, 13.83], [-19.13, -4.98, 15.21], [-9.57, 0.78, 15.19], [-11.98, 2.1, 16.54], [-10.77, -0.02, 17.21], [-13.18, 0.03, 17.32], [-9.66, 2.1, 17.95], [-7.19, -0.74, 6.76], [-7.2, -3.49, 6.76], [-9.59, -2.11, 8.01], [-5.99, 0.0, 8.9], [-8.39, 0.01, 8.9], [-7.19, -2.11, 9.6], [-9.58, -0.77, 10.99], [-9.59, -3.45, 11.0], [-7.19, -2.12, 12.32], [-8.39, 0.01, 13.11], [-6.0, 0.02, 13.1], [-9.58, -2.13, 13.93], [-7.19, -0.78, 15.19], [-7.22, -3.49, 15.21], [-9.55, -2.16, 16.69], [-8.35, -4.25, 17.55], [-10.79, -4.25, 17.52], [-7.1, -2.06, 17.98], [-14.38, -4.97, 6.76], [-4.8, 0.75, 6.76], [-7.19, 2.12, 8.01], [-13.18, -4.23, 8.9], [-15.57, -4.23, 8.9], [-14.38, -6.35, 9.6], [-16.77, -5.0, 10.99], [-7.19, 0.78, 11.0], [-14.37, -6.35, 12.32], [-15.57, -4.24, 13.11], [-13.18, -4.23, 13.09], [-7.19, 2.14, 13.96], [-14.39, -4.94, 15.23], [-4.77, 0.82, 15.15], [-7.2, 2.19, 16.77], [-5.97, 0.05, 17.21], [-8.38, 0.0, 17.31], [-14.3, -6.38, 17.9], [-2.4, -0.74, 6.76], [-14.38, 0.75, 6.76], [-4.8, -2.11, 8.01], [-1.2, 0.0, 8.9], [-3.6, 0.01, 8.9], [-2.4, -2.11, 9.6], [-4.79, -0.77, 10.99], [-4.79, -3.45, 11.0], [-2.4, -2.12, 12.32], [-3.6, 0.01, 13.07], [-1.19, 0.01, 13.07], [-4.79, -2.12, 13.83], [-2.4, -0.8, 15.11], [-14.37, 0.72, 15.17], [-4.78, -2.1, 16.54], [-15.56, 0.04, 17.3], [-5.99, -4.18, 17.21], [-2.39, -2.07, 17.85], [-9.59, -4.97, 6.76], [-9.59, -7.72, 6.76], [-11.98, -6.35, 8.01], [-8.39, -4.23, 8.9], [-10.78, -4.23, 8.9], [-9.59, -6.35, 9.6], [-11.98, -5.0, 10.99], [-2.4, 0.78, 11.0], [-9.58, -6.35, 12.32], [-10.78, -4.23, 13.11], [-8.39, -4.24, 13.1], [-11.97, -6.34, 13.85], [-9.58, -4.91, 15.29], [-9.58, -7.63, 15.14], [-11.95, -6.32, 16.56], [-1.2, -0.01, 17.15], [-3.58, 0.0, 17.18], [-9.6, -6.42, 17.9], [-16.77, -0.74, 6.76], [-16.78, -3.49, 6.76], [-7.19, -6.35, 8.01], [-15.58, 0.0, 8.9], [-5.99, -4.23, 8.9], [-16.77, -2.11, 9.6], [-7.19, -5.0, 10.99], [-19.17, -3.45, 11.0], [-16.77, -2.12, 12.32], [-6.0, -4.24, 13.09], [-15.58, -0.01, 13.09], [-7.19, -6.35, 13.88], [-16.76, -0.79, 15.19], [-16.77, -3.51, 15.29], [-7.2, -6.33, 16.59], [-18.01, -4.19, 17.51], [-20.38, -4.25, 17.19], [-16.79, -2.05, 17.86], [-14.49, 0.27, 29.27], [-4.17, -2.77, 27.76], [-2.32, -1.88, 26.24], [-14.49, 0.26, 23.14], [-4.23, -2.79, 21.7], [-2.31, -1.85, 20.27], [-12.46, 3.2, 29.27], [-2.15, 0.16, 27.76], [-9.88, -7.42, 26.24], [-12.46, 3.23, 23.17], [-2.16, 0.26, 21.77], [-9.87, -7.36, 20.22], [-8.04, -6.57, 29.27], [-9.7, -5.38, 27.76], [-7.85, -4.49, 26.24], [-8.01, -6.51, 23.22], [-9.68, -5.28, 21.77], [-7.89, -4.45, 20.14], [-10.99, -0.06, 29.27], [-12.65, 1.14, 27.76], [-10.8, 2.02, 26.24], [-10.99, -0.05, 23.24], [-12.6, 1.12, 21.74], [-10.73, 2.07, 20.23], [-8.96, 2.88, 29.27], [-20.2, -4.4, 27.76], [-18.36, -3.51, 26.24], [-8.95, 2.93, 23.29], [-20.11, -4.33, 21.77], [-18.33, -3.55, 20.13], [-16.52, -2.66, 29.27], [-18.18, -1.47, 27.76], [-16.33, -0.58, 26.24], [-16.51, -2.6, 23.19], [-18.18, -1.45, 21.64], [-16.31, -0.59, 20.05], [-7.49, -0.38, 29.27], [-9.15, 0.81, 27.76], [-7.3, 1.7, 26.24], [-7.48, -0.38, 23.3], [-9.09, 0.84, 21.82], [-7.3, 1.73, 20.24], [-15.04, -5.92, 29.27], [-16.7, -4.73, 27.76], [-14.86, -3.84, 26.24], [-15.02, -5.88, 23.26], [-16.68, -4.68, 21.77], [-14.89, -3.86, 20.12], [-13.02, -2.99, 29.27], [-14.68, -1.79, 27.76], [-12.83, -0.91, 26.24], [-13.01, -2.94, 23.19], [-14.67, -1.81, 21.65], [-12.81, -0.88, 20.1], [-3.99, -0.71, 29.27], [-5.65, 0.49, 27.76], [-13.38, -7.1, 26.24], [-4.0, -0.71, 23.18], [-5.7, 0.58, 21.8], [-13.43, -7.05, 20.2], [-11.54, -6.25, 29.27], [-13.2, -5.05, 27.76], [-11.35, -4.17, 26.24], [-11.55, -6.19, 23.23], [-13.21, -4.94, 21.71], [-11.33, -4.15, 20.14], [-9.52, -3.31, 29.27], [-11.18, -2.12, 27.76], [-9.33, -1.23, 26.24], [-9.52, -3.27, 23.26], [-11.12, -2.08, 21.68], [-9.29, -1.15, 20.19], [-6.02, -3.64, 29.27], [-7.67, -2.44, 27.76], [-5.83, -1.56, 26.24], [-6.02, -3.65, 23.19], [-7.7, -2.41, 21.73], [-5.85, -1.52, 20.17]], "largest_force_eV_per_A": 0.026}, "notes_on_the_results": {"warnings": ["TiSe₂ has few states at its Fermi level, which its faces, strain or doping can therefore move, and it's calculated without spin–orbit coupling."]}, "run_times": ["structure search with the learned potential PET-MAD and D3 (204 atoms): 202 s on 16 vCPUs (AMD EPYC).", "r²SCAN+rVV10 relaxation of a slab in our DFT code, 5 runs (78 to 204 atoms): 130 to 989 s each on 16 vCPUs (Intel Xeon).", "r²SCAN+rVV10 single point of a slab in our DFT code, 2 runs (204 atoms): 349 to 711 s each on 60 vCPUs (AMD EPYC, Intel Xeon).", "r²SCAN+rVV10 single point of a slab in our DFT code, 3 runs (78 to 126 atoms): 346 to 524 s each on 16 vCPUs (Intel Xeon)."]}